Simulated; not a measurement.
{"formula": "Ca2MnCrO6", "space_group": "P-1", "property": "electronic permittivity and Born charges", "method": {"name": "HSE06 perturbation theory, with the ions held, on the structure from r²SCAN+U (U = 1.7 eV on Mn and 1 eV on Cr), in its magnetic order", "program": "dft", "known_error": "In our tests of HSE06 on 15 magnetic insulators, beside four in which it gave no value or didn't finish, the electronic permittivity was typically 6% from the measured one, and no crystal's mean error was much over 10%, except in two compounds of Eu, whose values were 20 and 51% too high."}, "notes": ["The indices and the reflectance, at normal incidence, hold well below the gap and above the vibrations, and the polarisability is by Clausius and Mossotti's relation. A single permittivity is a mean over directions, and the single index and the reflectance follow from the mean electronic permittivity. The principal indices are listed lowest first, and the birefringence is their spread.", "Tensors have x along a and y in the plane of a and b, and a Born tensor is that of the atom at its site's listed position, with a row for each direction of the field. An element's sites are numbered in the structure's order.", "The structure's stability wasn't tested in HSE06.", "The remaining notes are on the crystal's structure and ground state.", "In our tests on oxides, the gap in r²SCAN with a U missed measured ones by 0.5 eV on average, and was about as often too wide as too narrow.", "r²SCAN+U can choose the wrong magnetic order, or give one to a crystal that really has none.", "With a U, an order of the d orbitals can distort a crystal far more than it really does."], "caution": "Some of these results are doubtful; see the notes after them.", "values": {"electronic_permittivity": 6.83, "refractive_index": 2.61, "principal_refractive_indices": [2.578, 2.607, 2.652], "birefringence": 0.074, "reflectance_below_the_gap": 0.199, "electronic_polarisability_Å3_per_formula_unit": 16.4, "electronic_permittivity_tensor": [[6.68, 0.05, -0.07], [0.05, 6.78, 0.02], [-0.07, 0.02, 7.02]], "born_charges_e": [{"site": "Ca1", "mean": 2.44, "tensor": [[2.46, -0.21, -0.02], [-0.21, 2.42, 0.04], [0, 0, 2.44]]}, {"site": "Ca2", "mean": 2.39, "tensor": [[2.43, 0.18, 0.02], [0.18, 2.36, 0.02], [-0.01, 0.03, 2.38]]}, {"site": "Mn1", "mean": 6.04, "tensor": [[5.88, 0.52, 0.71], [-0.76, 6.05, 0.04], [-0.84, -0.15, 6.19]]}, {"site": "Mn2", "mean": 6.08, "tensor": [[5.98, 0.88, -0.76], [-0.34, 6.07, 0.02], [0.8, 0.28, 6.18]]}, {"site": "Cr1", "mean": 6.95, "tensor": [[6.37, -1.76, -1.41], [0.43, 7.19, -0.07], [0.85, -0.39, 7.28]]}, {"site": "Cr2", "mean": 6.97, "tensor": [[6.9, 0.15, 0.84], [1.54, 6.45, 0.3], [-1.14, 0.12, 7.56]]}, {"site": "O1", "mean": -2.89, "tensor": [[-1.64, -0.04, 0.07], [0.12, -1.5, 0.1], [0.03, 0.04, -5.53]]}, {"site": "O2", "mean": -2.88, "tensor": [[-3.42, -1.66, -0.03], [-1.88, -3.51, 0], [-0.12, -0.1, -1.7]]}, {"site": "O3", "mean": -3.04, "tensor": [[-3.7, -1.99, -0.02], [-2.14, -3.62, -0.05], [0.11, 0.07, -1.81]]}, {"site": "O4", "mean": -2.83, "tensor": [[-3.43, 1.66, 0], [1.75, -3.41, 0.03], [0.07, -0.03, -1.63]]}, {"site": "O5", "mean": -3.02, "tensor": [[-3.45, 2.13, 0.25], [1.92, -3.87, -0.19], [0.01, -0.01, -1.75]]}, {"site": "O6", "mean": -3.19, "tensor": [[-1.82, 0.05, 0.05], [-0.17, -1.74, -0.09], [0.09, 0.06, -6.0]]}]}, "structure": {"cell": {"a": 5.269, "b": 5.326, "c": 7.411, "alpha": 90.12, "beta": 90.13, "gamma": 90.14}, "sites": [["Ca", "2i", 0.0062, 0.5397, 0.2511], ["Ca", "2i", 0.4907, 0.0389, 0.2518], ["Mn", "1a", 0, 0, 0], ["Mn", "1b", 0, 0, 0.5], ["Cr", "1e", 0.5, 0.5, 0], ["Cr", "1h", 0.5, 0.5, 0.5], ["O", "2i", 0.0734, 0.0167, 0.7504], ["O", "2i", 0.2074, 0.2866, 0.0406], ["O", "2i", 0.2115, 0.2887, 0.4654], ["O", "2i", 0.284, 0.7916, 0.464], ["O", "2i", 0.2921, 0.7889, 0.034], ["O", "2i", 0.4362, 0.5109, 0.7495]], "relaxed_in": "r²SCAN+U (U = 1.7 eV on Mn and 1 eV on Cr)", "starting_structure": "a calculated one from the Open Quantum Materials Database"}, "ground_state": {"method": "r²SCAN+U", "program": "dft", "energy_above_hull_meV_per_atom": 35, "magnetic_order": "ferrimagnetic"}, "notes_on_the_results": {"notes": ["Where the gap without exact exchange is narrow or closed, as it is here, HSE06's electronic permittivity can be far off.", "The remaining notes are on the crystal's structure and ground state.", "The crystal's structure is within 0.1 Å of space group P2_1/m.", "The crystal's relaxation began in space group P2_1/m with 20 atoms in the primitive cell, and didn't keep that symmetry.", "In rougher runs, whose k-points may differ, another magnetic order lies only 0.8 meV per Mn or Cr atom above the one that is given, and has a gap in r²SCAN+U that is about 0.4 eV wider."]}, "run_times": {"this_property": ["HSE06 single point (20 atoms, 36 k-points, spin-polarised): 16 min on 16 vCPUs (AMD EPYC).", "HSE06 DFPT permittivity and Born charges with their ground state (20 atoms, 36 k-points, further k-points of its own for the field's response, spin-polarised): 53 min on 32 vCPUs (Intel Xeon).", "Together these used 33 vCPU-hours."]}}